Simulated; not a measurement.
{"formula": "FeSnF6·6H2O", "space_group": "R-3", "property": "effective masses", "method": {"name": "r²SCAN+U+rVV10 without spin–orbit coupling or phonons, as the bare bands' conductivity masses, averaged over each edge's carriers at 300 K", "program": "The DFT code and BoltzTraP2 26.3.1", "known_error": "We have no test on magnets or on crystals of molecules or on bands as narrow as its holes', whose masses depend strongly on the functional and the U, and whose real carriers often hop as small polarons."}, "notes": ["A carrier's mass is the harmonic mean over directions.", "The distance to the next band is the least at one k-point, among the states within 0.1 eV of the edge.", "A density-of-states mass is that of one band with both spins which would hold as many carriers.", "The moments are held in their order, which a real crystal may have lost at 300 K. Another order, even of nearly the same energy, can halve or double a heavy mass.", "Values are capped at 50 mₑ. A heavier mass is only rough, and the interpolation's noise can make it far too light.", "These masses can depend strongly on the U, and with the same U two codes differed by a quarter in one of our tests. Real carriers in such a crystal may hop as small polarons, which are left out.", "Coordinates of k are in the reciprocal axes of the conventional cell.", "The remaining notes are on the crystal's structure and ground state.", "In our tests on oxides, the gap in r²SCAN with a U missed measured ones by 0.5 eV on average, and was about as often too wide as too narrow.", "r²SCAN+U+rVV10 can choose the wrong magnetic order, or give one to a crystal that really has none."], "caution": "The crystal's structure or ground state is in some doubt; see the notes after the results.", "values": {"electron_mass_mₑ": 0.74, "electron_masses_by_direction_mₑ": {"in the ab plane": 0.75, "along c": 0.7}, "electron_density_of_states_mass_mₑ": 0.53, "effective_density_of_conduction_states_at_300_K_per_cm3": 9.7e+18, "conduction_bottom_at": "Γ", "distance_to_the_next_conduction_band_of_its_spin_eV": 1.55, "distance_to_the_conduction_bottom_of_the_other_spin_eV": 0.04, "hole_mass_mₑ": "over 50", "hole_masses_by_direction_mₑ": {"in the ab plane": "over 50", "along c": "over 50"}, "hole_density_of_states_mass_mₑ": 26, "effective_density_of_valence_states_at_300_K_per_cm3": 3.3e+21, "valence_top_at": "zone-boundary point k = (0.5, 0, 0.5)", "distance_to_the_next_valence_band_of_its_spin_eV": "over 3", "distance_to_the_valence_top_of_the_other_spin_eV": 1.65}, "structure": {"cell": {"a": 9.559, "c": 10.088}, "sites": [["Fe", "3a", 0, 0, 0], ["Sn", "3b", 0, 0, 0.5], ["O", "18f", -0.0015, 0.1832, 0.1161], ["H", "18f", -0.004, 0.1792, 0.2124], ["H", "18f", 0.0368, 0.4306, 0.758], ["F", "18f", -0.0046, 0.8297, 0.6136]], "relaxed_in": "r²SCAN+U+rVV10 (U = 2.5 eV on Fe)", "starting_structure": "a measured one from the Crystallography Open Database"}, "ground_state": {"method": "r²SCAN+U+rVV10", "program": "dft", "energy_above_hull_meV_per_atom": 1, "magnetic_order": "ferromagnetic", "kind_of_order_is_decided_in_this_method": false}, "notes_on_the_results": {"notes": ["Holes, whose edge lies at the zone-boundary point k = (0.5, 0, 0.5): 1800 mₑ in the ab plane and 600 along c, with a harmonic mean of 1100. Their density-of-states mass, that of one band with both spins which would hold as many carriers as all their valleys do, is 25.7 mₑ. At the edge's own wavevector, the next band of its spin lies 3.11 eV lower. Among the states within 0.1 eV of the edge, that vertical distance falls to about 3.01 eV. The other spin's edge lies about 1.65 eV lower.", "The remaining notes are on the crystal's structure and ground state.", "Its volume ends 6% smaller than in the measured structure from which it began. The calculation leaves out thermal and zero-point expansion.", "The magnetic order is undecided, since the lowest states are too close to rank with confidence."]}, "run_times": {"this_property": ["r²SCAN+U+rVV10 single point with band energies, 6 runs (26 atoms, 160 k-points, spin-polarised): from 14 s (bands at 1 k-point) to 68 s (bands at 320 k-points) on 16 vCPUs (Intel Xeon), summing to 3.4 min.", "BoltzTraP2, band interpolation and Boltzmann transport (26 atoms, 3 bands, 165 irreducible k-points): 3 s on 4 vCPUs (AMD EPYC).", "Together these used 55 vCPU-minutes."]}}